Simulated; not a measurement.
{"formula": "In3AlSb4", "space_group": "P-43m", "property": "point defect", "of": {"defect": "In on Al's site"}, "method": {"name": "DD-RSH-CAM supercell at one k-point, with the atoms held where r²SCAN+rVV10 left them after a search in PBEsol, and corrected for its size", "program": "VASP 6.6.1, with our DFT code for the band gap and the permittivities, and pydefect 0.10.1 for the correction", "known_error": "This sort of defect wasn't checked systematically, but donors' levels deeper than 0.1 eV were 0.4 eV from measured ones on average, and anion vacancies' 0.2 eV."}, "notes": ["Charges from +2 to −2 were calculated, in a supercell of 48 atoms whose images lie 11.1 Å apart. There, at one mean-value k-point, away from Γ, VASP relaxed twelve defect structures with PBEsol, and then, with r²SCAN+rVV10, the best at each charge that the defect held. A relaxation stops, often at its first step in the second functional, once it is predicted to gain under 4 meV more in the first or 8 meV in the second, and that gain is counted. One that runs out of steps may have up to 50 meV left. The size correction (after Kumagai and Oba) uses a static permittivity of 15.2.", "An electron that might trap itself beside it wasn't sought. Only the nearest neighbours are listed, so longer bonds may be left out.", "The remaining notes are on the crystal's structure and ground state.", "Without spin–orbit coupling, a narrow gap in r²SCAN+rVV10 of a compound of Sb, Te, Hg or Tl can be too wide as well as too narrow.", "With spin–orbit coupling a gap in r²SCAN+rVV10 is usually too narrow, so it needn't be nearer the real one than the gap without."], "structure": {"cell": {"a": 6.427}, "sites": [["In", "3c", 0, 0.5, 0.5], ["Al", "1a", 0, 0, 0], ["Sb", "4e", 0.2415, 0.2415, 0.2415]], "relaxed_in": "r²SCAN+rVV10", "starting_structure": "an ordered model of a disordered alloy, made by putting other elements into a structure from the Materials Project or the Crystallography Open Database and relaxing it with the learned potential PET-OMat"}, "values": {"host_band_gap_eV": 0.92, "stable_charges": [0], "transition_levels": []}, "ground_state": {"method": "r²SCAN+rVV10", "program": "our DFT code", "energy_above_hull_meV_per_atom": 6, "magnetic_order": "none"}, "notes_on_the_results": {"notes": ["VASP then ran DD-RSH-CAM on one of the defect's structures and on the perfect cell, with the atoms held. Those are the states that were stable in r²SCAN or might become so, and the hybrid hasn't tested any other charge. The valence-band top is the perfect cell's highest level, moved by r²SCAN's step from its k-point to the true top, and the gap of 0.9 eV is DD-RSH-CAM's by our DFT code. These values leave out spin–orbit coupling, which narrows the ground state's gap by 0.21 eV. DD-RSH-CAM's share of exact exchange falls from 100% at short range to 8% at long range, which is the inverse of the crystal's electronic permittivity, and is half way between at 0.4 Å.", "The defect is neutral at every Fermi level, with no level found in the gap. No positive state was found to be stable in the gap. No negative state was found to be stable in the gap.", "Counting from the valence-band top, the study from r²SCAN+rVV10's energies, in HSE06's gap of 0.8 eV, has no level in the gap.", "At a charge of 0, it has 4 Sb at 2.82 Å, where Al had 4 Sb at 2.69 Å.", "The remaining notes are on the crystal's structure and ground state.", "Another structure of this formula, one built by analogy with a form of In₃GaSb₄, in space group I-42m, lies 5 meV per atom below the crystal."]}, "run_times": {"this_property": ["Our DFT code, r²SCAN DFPT permittivity and Born charges with their ground state (8 atoms, 128 k-points, 128-point k-mesh for the density and further k-points of its own for the field's response): 32 s on 16 vCPUs (AMD EPYC).", "Our DFT code, RPA@r²SCAN dielectric matrix at one q-point with its ground state (8 atoms, 4 k-points, 1,108 empty bands, 150 eV screening cutoff): 18 s on 16 vCPUs (AMD EPYC).", "Our DFT code, DD-RSH-CAM single point (8 atoms, 54 k-points): 34 s on 16 vCPUs (AMD EPYC).", "Our DFT code, DD-RSH-CAM's screened stand-in single point with band energies (8 atoms, 54 k-points, bands at 2 k-points): 49 s on 16 vCPUs (AMD EPYC).", "Our DFT code, r²SCAN single point, 2 runs (8 atoms): 11 s (32 k-points) and 18 s (128 k-points) on 4 vCPUs (Intel Xeon).", "Our DFT code, r²SCAN single point with band energies, 3 runs (8 atoms, 5×5×5 k-mesh): from 14 s (bands at 4 k-points) to 20 s (bands at 36 k-points) on 4 vCPUs (Intel Xeon), summing to 49 s.", "Our DFT code, HSE06 single point with band energies (8 atoms, 54 k-points, bands at 2 k-points): 29 s on 16 vCPUs (AMD EPYC).", "Our DFT code, r²SCAN DFPT Γ-point phonons, permittivity and Born charges with their ground state (8 atoms, 128 k-points, 128-point k-mesh for the density and further k-points of its own for the field's response): 39 s on 16 vCPUs (AMD EPYC).", "pydefect, finite-size charge corrections, 11 runs: 2 to 3 s each on 4 vCPUs (Intel Xeon), summing to 25 s.", "Its runs, timed or not, include those on the perfect crystal, and the semilocal search for the defect's structures."]}}